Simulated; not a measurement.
{"subject": "Diffusion of Sc along the coincidence interface of Ru(0001) with β-Si3N4(0001)", "series": ["Solutes and the host's own atoms diffusing along the coincidence interface of Ru(0001) with β-Si3N4(0001), in which the moving element changes", "Diffusion of Sc along interfaces of Ru (hcp), in which the liner or cap changes"], "method": "Plane-wave PAW r²SCAN, at a cutoff of 510 eV, with no spin–orbit coupling, zero-point energy, tunnelling or entropy. The periodic cell has 318 sites and one defect, 13.5 Å from its images. Its size is fixed, as are the atoms at its second interface, 12.5 Å away. The perfect crystal's cell has 96 sites, and meshes that are about as dense. A learned potential proposed the defect's forms and the hops between them, some of several atoms at once, from 4.5 Å into the Ru, where heights are negative, to 1.0 Å beyond the interface. The guest wasn't tried on the sites of the Si3N4 or inside that, where it may lie lower. An optimiser of ours then relaxed on r²SCAN's forces the forms that might be lowest, and the forms and saddles of the lowest routes, aiming at 0.03 eV/Å, on 2 k-points and with a Gaussian smearing of 0.25 eV. Those runs had no spin. It passed by those of the host's hops that the potential, corrected by the case's DFT results, put about 0.3 eV or more under their route's top. For some lesser hop it found only a path that stays under the route's top, and no saddle. Hops in which atoms pass from site to site in a ring round the cell were left out. Each relaxed hop was traced from end to end, in steps that move no atom by more than about 1 Å, so a short one may have no points but its ends and its top. No frequencies were calculated. Each energy is a single point on 16 k-points, with a search for lower electronic states, extrapolated from a smearing of 0.15 eV. There the program solves a few k-points and interpolates to the rest, and the search's trials take a coarser mesh. The other methods are such single points on r²SCAN's deciding structures, on 16 k-points, scaled to their own volume of Ru: PBEsol (480 eV, lengths × 0.9954) and RPBE (480 eV, lengths × 1.0116). Lengths, charges and moments are r²SCAN's. A route is a chain of hops that carries Sc on without end, at least partly along the named direction, and its migration barrier is its highest point over that defect's lowest form. A guest and its vacancy or extra atom travel together, within about half the cell's width, so routes on which they part are left out. Each activation energy counts from the lowest state in its own cell, so where the interface binds the mover it can have a higher one than the crystal and still carry more. An activation energy adds the cost of forming that defect from the lowest state of Sc in the same cell, with the host's atoms taken from or given to the perfect crystal.", "known_errors": "In random cases without a gap, a second search, twice as hard and on another potential, changed the easiest direction's value by 0.03 eV on average (2% of the mean value), and by over 0.1 eV in 4 of 32, and the other direction's by 0.02 eV on average (1% of the mean value), and by over 0.1 eV in 3 of 32. In tests, mostly of metals' grain boundaries, a new search in a cell of about twice the area changed the easiest direction's value by 0.15 eV on average (8% of the mean value), and by over 0.1 eV in 7 of 12, and the other direction's by 0.13 eV on average (6% of the mean value), and by over 0.1 eV in 3 of 11. One ordered boundary or interface at 0 K isn't a real one, which is more disordered and has many routes.", "lab_check": "This sort missed its lab check, of activation energies along wires' interfaces. Differences between liners or caps were off by 0.39 eV, or 128% of their measured size. Real liners and caps are often amorphous, and ours are crystals.", "clean_interface": {"method": "r²SCAN", "surface_cells_of_wire_and_partner": [25, 3], "angle_between_their_shortest_lattice_vectors_deg": 30.0, "wire_strain_percent": 0, "partner_principal_strains_percent": [2.6, 2.6], "wire_thickness_A": 12.5, "partner_thickness_A": 12.0, "wire_atoms_in_a_full_layer": 25, "wire_atoms_added_at_the_interface": 0, "wires_outer_layers": [{"atoms": 25, "spacing_from_the_partners_first_layer_A": 2.01}], "pairs_across_the_interface": {"Ru-N": {"shortest_A": 2.09, "within_2.6_A": {"pairs_per_nm2": 11.4, "mean_A": 2.26}}, "Ru-Si": {"shortest_A": 2.3, "within_3.08_A": {"pairs_per_nm2": 17.1, "mean_A": 2.69}}}, "work_of_separation_J_m2": 2.63, "work_of_parting_one_layer_within_the_wire_J_m2": 5.14, "found_by": "learned potentials' searches over translations and the number of the wire's atoms, with the lowest forms relaxed in r²SCAN. The orientation and termination were chosen, and the interface was kept sharp."}, "in_the_perfect_crystal": [{"defect": "Sc on a site", "searched": {"PET-MAD": {"starts": 5, "forms": 1}, "r²SCAN": {"forms": 1}}, "forms": [{"form": "A", "Sc": {"neighbours_A": {"Ru": [2.7, 2.7, 2.7, 2.7, 2.7, 2.7, 2.75, 2.75, 2.75, 2.76, 2.76, 2.76]}, "next_atom_beyond_those_A": 3.77, "Voronoi_volume_A3": 14.4, "from_the_nearest_Ru_site_A": 0.0, "Bader_charge_e": 1.5}, "over_the_lowest_form_eV": {"r²SCAN": 0.0}}], "lowest_form_over_the_lowest_state_of_Sc_here_eV": {"r²SCAN": 0.0, "PBEsol": 0.0, "RPBE": 0.0}}, {"defect": "Sc in place of Ru, with one Ru vacancy", "searched": {"PET-MAD": {"starts": 40, "forms": 8, "paths": 32}, "r²SCAN": {"forms": 4, "paths": 3}}, "forms": [{"form": "A", "Sc": {"neighbours_A": {"Ru": [2.63, 2.63, 2.65, 2.66, 2.76, 2.76, 2.79, 2.88, 2.88, 2.88, 2.88]}, "next_atom_beyond_those_A": 3.57, "Voronoi_volume_A3": 16.3, "from_the_nearest_Ru_site_A": 0.28, "Bader_charge_e": 1.52}, "emptiest_Ru_site_before_it_was_emptied": {"neighbours_A": {"Ru": [2.64, 2.64, 2.64, 2.64, 2.64, 2.64, 2.7, 2.7, 2.7, 2.7, 2.7, 2.7]}, "next_atom_beyond_those_A": 3.78, "Voronoi_volume_A3": 13.5}, "nearest_atom_to_that_site_now_A": 2.37, "Sc_to_that_A": 2.37, "over_the_lowest_form_eV": {"r²SCAN": 0.0}}, {"form": "B", "Sc": {"neighbours_A": {"Ru": [2.64, 2.64, 2.67, 2.7, 2.71, 2.71, 2.8, 2.8, 2.85, 2.86, 2.99]}, "next_atom_beyond_those_A": 3.56, "Voronoi_volume_A3": 16.1, "from_the_nearest_Ru_site_A": 0.25, "Bader_charge_e": 1.51}, "emptiest_Ru_site_before_it_was_emptied": {"neighbours_A": {"Ru": [2.64, 2.64, 2.64, 2.64, 2.64, 2.64, 2.7, 2.7, 2.7, 2.7, 2.7, 2.7]}, "next_atom_beyond_those_A": 3.78, "Voronoi_volume_A3": 13.5}, "nearest_atom_to_that_site_now_A": 2.46, "Sc_to_that_A": 2.46, "over_the_lowest_form_eV": {"r²SCAN": 0.09}}, {"form": "C", "Sc": {"neighbours_A": {"Ru": [2.7, 2.7, 2.7, 2.7, 2.71, 2.71, 2.75, 2.75, 2.76, 2.76, 2.76, 2.76]}, "next_atom_beyond_those_A": 3.77, "Voronoi_volume_A3": 14.4, "from_the_nearest_Ru_site_A": 0.01, "Bader_charge_e": 1.5}, "emptiest_Ru_site_before_it_was_emptied": {"neighbours_A": {"Ru": [2.64, 2.64, 2.64, 2.64, 2.64, 2.64, 2.7, 2.7, 2.7, 2.7, 2.7, 2.7]}, "next_atom_beyond_those_A": 3.78, "Voronoi_volume_A3": 13.5}, "nearest_atom_to_that_site_now_A": 2.61, "Sc_to_that_A": 4.67, "over_the_lowest_form_eV": {"r²SCAN": 0.32}}], "lowest_form_over_the_lowest_state_of_Sc_here_eV": {"r²SCAN": 2.48, "PBEsol": 2.68, "RPBE": 2.32}, "main_hops": [{"hop": 1, "between_forms": ["B", "B"], "atoms_that_move_A": [["Sc", 2.21]], "Sc_at_the_top": {"neighbours_A": {"Ru": [2.45, 2.49, 2.49, 2.55, 2.93, 2.93, 2.93, 2.93]}, "next_atom_beyond_those_A": 3.5, "Voronoi_volume_A3": 17.6, "Bader_charge_e": 1.49}, "top_over_its_two_ends_eV": {"r²SCAN": [0.63, 0.63]}, "top_over_the_lowest_form_eV": {"r²SCAN": 0.72}}, {"hop": 2, "between_forms": ["B", "one that isn't listed"], "atoms_that_move_A": [["Ru", 2.63]], "Ru_at_the_top": {"neighbours_A": {"Ru": [2.39, 2.45, 2.45, 2.56, 2.8, 2.8, 2.9, 2.9]}, "next_atom_beyond_those_A": 3.31, "Voronoi_volume_A3": 16.8, "Bader_charge_e": 0.03}, "top_over_the_lowest_form_eV": {"r²SCAN": 2.26}}, {"hop": 3, "between_forms": ["B", "C"], "atoms_that_move_A": [["Ru", 2.61]], "Ru_at_the_top": {"neighbours_A": {"Ru": [2.4, 2.44, 2.44, 2.55, 2.81, 2.81, 2.83, 2.83]}, "next_atom_beyond_those_A": 3.44, "Voronoi_volume_A3": 16.7, "Bader_charge_e": 0.04}, "top_over_its_two_ends_eV": {"r²SCAN": [2.24, 2.01]}, "top_over_the_lowest_form_eV": {"r²SCAN": 2.33}}], "lowest_route_in_any_direction": {"hops_in_a_repeat": 6, "repeat_A": 2.7, "highest_hop": 3, "migration_barrier_eV": {"r²SCAN": 2.33, "PBEsol": 2.4, "RPBE": 2.15}}}, {"defect": "Sc as an interstitial, or on a site beside an interstitial Ru atom", "not_calculated": "The learned potential put this defect's forms, and any routes that it found, over 1 eV above another's."}], "at_the_interface": [{"defect": "Sc on a site", "searched": {"PET-MAD": {"starts": 34, "forms": 18}, "r²SCAN": {"forms": 1}}, "forms": [{"form": "A", "Sc": {"height_A": -0.11, "neighbours_A": {"N": [2.34, 2.66, 2.67, 2.67], "Ru": [2.76, 2.77, 2.77, 2.87, 2.87, 2.87], "Si": [3.07, 3.07, 3.08]}, "next_atom_beyond_those_A": 3.29, "Voronoi_volume_A3": 15.7, "from_the_nearest_Ru_site_A": 0.91, "Bader_charge_e": 1.68}, "over_the_lowest_form_eV": {"r²SCAN": 0.0}}], "lowest_form_over_the_lowest_state_of_Sc_here_eV": {"r²SCAN": 0.2, "PBEsol": 0.23, "RPBE": 0.08}}, {"defect": "Sc in place of Ru, with one Ru vacancy", "searched": {"PET-MAD": {"starts": 292, "forms": 260, "paths": 240}, "r²SCAN": {"forms": 22, "paths": 17, "further_tops_looked_at": 11}}, "forms": [{"form": "A", "Sc": {"height_A": -0.16, "neighbours_A": {"N": [2.32, 2.41]}, "next_atom_beyond_those_A": 2.72, "Voronoi_volume_A3": 16.9, "from_the_nearest_Ru_site_A": 0.93, "Bader_charge_e": 1.7}, "emptiest_Ru_site_before_it_was_emptied": {"height_A": -0.91, "neighbours_A": {"N": [2.38, 2.84], "Si": [2.49, 2.83], "Ru": [2.58, 2.6, 2.61, 2.68, 2.7, 2.71, 2.73, 2.83, 2.87]}, "next_atom_beyond_those_A": 3.63, "Voronoi_volume_A3": 13.4}, "nearest_atom_to_that_site_now_A": 2.39, "Sc_to_that_A": 2.39, "over_the_lowest_form_eV": {"r²SCAN": 0.0}}, {"form": "B", "Sc": {"height_A": 0.48, "neighbours_A": {"N": [2.23, 2.27, 2.34]}, "next_atom_beyond_those_A": 2.71, "Voronoi_volume_A3": 16.4, "from_the_nearest_Ru_site_A": 1.57, "Bader_charge_e": 1.77}, "emptiest_Ru_site_before_it_was_emptied": {"height_A": -1.07, "neighbours_A": {"N": [2.23], "Si": [2.38], "Ru": [2.52, 2.59, 2.62, 2.65, 2.68, 2.7, 2.78, 2.82, 2.82]}, "next_atom_beyond_those_A": 3.02, "Voronoi_volume_A3": 13.0}, "nearest_atom_to_that_site_now_A": 2.07, "Sc_to_that_A": 3.77, "over_the_lowest_form_eV": {"r²SCAN": 0.54}}, {"form": "C", "Sc": {"height_A": 0.11, "neighbours_A": {"N": [2.33, 2.38, 2.41], "Ru": [2.63, 2.73], "Si": [2.79]}, "next_atom_beyond_those_A": 2.99, "Voronoi_volume_A3": 18.0, "from_the_nearest_Ru_site_A": 1.49, "Bader_charge_e": 1.75}, "emptiest_Ru_site_before_it_was_emptied": {"height_A": -0.93, "neighbours_A": {"N": [2.19], "Ru": [2.6, 2.62, 2.63, 2.64, 2.67, 2.71, 2.72, 2.73, 2.77]}, "next_atom_beyond_those_A": 3.14, "Voronoi_volume_A3": 14.1}, "nearest_atom_to_that_site_now_A": 1.98, "Sc_to_that_A": 1.98, "over_the_lowest_form_eV": {"r²SCAN": 1.19}}, {"form": "D", "Sc": {"height_A": -0.27, "neighbours_A": {"N": [2.32, 2.42], "Ru": [2.64, 2.71, 2.81], "Si": [2.71]}, "next_atom_beyond_those_A": 3.02, "Voronoi_volume_A3": 17.0, "from_the_nearest_Ru_site_A": 0.77, "Bader_charge_e": 1.66}, "emptiest_Ru_site_before_it_was_emptied": {"height_A": -1.18, "neighbours_A": {"Si": [2.3], "Ru": [2.5, 2.52, 2.55, 2.63, 2.64, 2.65, 2.67, 2.69, 2.83]}, "next_atom_beyond_those_A": 3.07, "Voronoi_volume_A3": 13.3}, "nearest_atom_to_that_site_now_A": 2.14, "Sc_to_that_A": 2.7, "over_the_lowest_form_eV": {"r²SCAN": 1.3}}, {"form": "E", "Sc": {"height_A": -0.61, "neighbours_A": {"N": [2.07]}, "next_atom_beyond_those_A": 2.55, "Voronoi_volume_A3": 17.6, "from_the_nearest_Ru_site_A": 0.51, "Bader_charge_e": 1.65}, "emptiest_Ru_site_before_it_was_emptied": {"height_A": -0.98, "neighbours_A": {"N": [2.15], "Ru": [2.56, 2.62, 2.62, 2.63, 2.64, 2.69, 2.7, 2.82, 2.82]}, "next_atom_beyond_those_A": 3.19, "Voronoi_volume_A3": 14.2}, "nearest_atom_to_that_site_now_A": 2.25, "Sc_to_that_A": 2.25, "over_the_lowest_form_eV": {"r²SCAN": 1.48}}], "lowest_form_over_the_lowest_state_of_Sc_here_eV": {"r²SCAN": 1.14, "PBEsol": 1.34, "RPBE": 0.95}, "main_hops": [{"hop": 1, "between_forms": ["E", "B"], "atoms_that_move_A": [["Ru", 2.79], ["Sc", 1.37]], "Sc_at_the_top": {"height_A": 0.3, "neighbours_A": {"N": [2.18, 2.29, 2.46]}, "next_atom_beyond_those_A": 2.74, "Voronoi_volume_A3": 16.3, "Bader_charge_e": 1.76}, "top_over_its_two_ends_eV": {"r²SCAN": [0.76, 1.7]}, "top_over_the_lowest_form_eV": {"r²SCAN": 2.24}}, {"hop": 2, "between_forms": ["A", "one that isn't listed"], "atoms_that_move_A": [["Ru", 2.71]], "Ru_at_the_top": {"height_A": -1.09, "neighbours_A": {"Si": [2.4], "Ru": [2.41, 2.42, 2.7, 2.73], "Sc": [2.59]}, "next_atom_beyond_those_A": 3.07, "Voronoi_volume_A3": 17.1, "Bader_charge_e": -0.4}, "top_over_the_lowest_form_eV": {"r²SCAN": 2.88}}, {"hop": 3, "between_forms": ["D", "C"], "atoms_that_move_A": [["Ru", 2.84], ["Sc", 0.8]], "Sc_at_the_top": {"height_A": -0.19, "neighbours_A": {"N": [2.31, 2.34], "Ru": [2.36]}, "next_atom_beyond_those_A": 2.6, "Voronoi_volume_A3": 16.0, "Bader_charge_e": 1.57}, "top_over_its_two_ends_eV": {"r²SCAN": [1.62, 1.72]}, "top_over_the_lowest_form_eV": {"r²SCAN": 2.91}}], "lowest_route_along_[2-1-10]": {"hops_in_a_repeat": 33, "repeat_A": {"[2-1-10]": 6.76, "[01-10]": 11.71}, "highest_hop": 3, "migration_barrier_eV": {"r²SCAN": 2.91, "PBEsol": 3.03, "RPBE": 2.75}}, "lowest_route_along_[01-10]": {"hops_in_a_repeat": 33, "repeat_A": {"[2-1-10]": 6.76, "[01-10]": 11.71}, "highest_hop": 3, "migration_barrier_eV": {"r²SCAN": 2.91, "PBEsol": 3.03, "RPBE": 2.75}}}, {"defect": "Sc as an interstitial, or on a site beside an interstitial Ru atom", "searched": {"PET-MAD": {"starts": 270, "forms": 94, "paths": 261}, "r²SCAN": {"forms": 13, "paths": 5, "further_tops_looked_at": 5}}, "forms": [{"form": "A", "Sc": {"height_A": 1.32, "neighbours_A": {"N": [2.2, 2.39, 2.44, 2.6, 2.82, 2.83], "Ru": [2.65], "Si": [2.85]}, "next_atom_beyond_those_A": 2.87, "Voronoi_volume_A3": 14.9, "from_the_nearest_Ru_site_A": 2.52, "Bader_charge_e": 1.75}, "host_atoms_well_off_their_sites": 1, "over_the_lowest_form_eV": {"r²SCAN": 0.0}}, {"form": "B", "Sc": {"height_A": 0.65, "neighbours_A": {"N": [2.11, 2.12, 2.19, 2.6], "Ru": [2.34, 2.43], "Si": [2.42]}, "next_atom_beyond_those_A": 2.68, "Voronoi_volume_A3": 11.9, "from_the_nearest_Ru_site_A": 2.08, "Bader_charge_e": 1.59}, "over_the_lowest_form_eV": {"r²SCAN": 2.87}}, {"form": "C", "Sc": {"height_A": 1.25, "neighbours_A": {"N": [2.25, 2.29, 2.47, 2.65, 2.68, 2.69], "Ru": [2.64], "Si": [2.73, 2.79]}, "next_atom_beyond_those_A": 2.87, "Voronoi_volume_A3": 15.2, "from_the_nearest_Ru_site_A": 2.45, "Bader_charge_e": 1.75}, "host_atoms_well_off_their_sites": 1, "over_the_lowest_form_eV": {"r²SCAN": 3.92}}], "lowest_form_over_the_lowest_state_of_Sc_here_eV": {"r²SCAN": 0.0, "PBEsol": 0.0, "RPBE": 0.0}, "main_hops": [{"hop": 1, "between_forms": ["C", "B"], "atoms_that_move_A": [["Sc", 3.8], ["Ru", 2.45]], "Sc_at_the_top": {"height_A": 1.0, "neighbours_A": {"N": [1.94, 2.06]}, "next_atom_beyond_those_A": 2.34, "Voronoi_volume_A3": 12.7, "Bader_charge_e": 1.73}, "top_over_its_two_ends_eV": {"r²SCAN": [0.81, 1.86]}, "top_over_the_lowest_form_eV": {"r²SCAN": 4.73}}], "lowest_route_along_[2-1-10]": {"hops_in_a_repeat": 9, "repeat_A": {"[2-1-10]": 13.52, "[01-10]": 0.0}, "highest_hop": 1, "migration_barrier_eV": {"r²SCAN": 4.73, "PBEsol": 5.02, "RPBE": 4.19}}, "lowest_route_along_[01-10]": {"hops_in_a_repeat": 9, "repeat_A": {"[2-1-10]": 6.76, "[01-10]": 11.71}, "highest_hop": 1, "migration_barrier_eV": {"r²SCAN": 4.73, "PBEsol": 5.02, "RPBE": 4.19}}}], "result": {"in the perfect crystal": {"carried_in_r²SCAN_by": "Sc in place of Ru, with one Ru vacancy", "activation_energy_eV": {"r²SCAN": 4.81, "PBEsol": 5.08, "RPBE": 4.46}}, "along [2-1-10]": {"carried_in_r²SCAN_by": "Sc in place of Ru, with one Ru vacancy", "activation_energy_eV": {"r²SCAN": 4.05, "PBEsol": 4.37, "RPBE": 3.7}}, "along [01-10]": {"carried_in_r²SCAN_by": "Sc in place of Ru, with one Ru vacancy", "activation_energy_eV": {"r²SCAN": 4.05, "PBEsol": 4.37, "RPBE": 3.7}}, "segregation_energy_eV_negative_if_bound": {"r²SCAN": -2.71, "PBEsol": -2.77, "RPBE": -2.38}, "easiest_top_over_the_lowest_state_in_the_perfect_crystal_eV": {"r²SCAN": 1.34, "PBEsol": 1.6, "RPBE": 1.32}, "easiest_direction_less_the_perfect_crystal_eV": {"r²SCAN": -0.76, "PBEsol": -0.71, "RPBE": -0.76}, "agreement": "The methods agree on the sign. In r²SCAN, PBEsol and RPBE the activation energy is lower along the interface. They span 0.05 eV, or 7% of the largest.", "with_the_segregation_energy_counted": {"about": "That difference plus the segregation energy is the change in the activation energy of the flux of Sc, while it's dilute and in equilibrium with the perfect crystal. A strongly bound one soon fills its sites, and then gains less.", "easiest_direction_less_the_perfect_crystal_eV": {"r²SCAN": -3.47, "PBEsol": -3.48, "RPBE": -3.14}, "agreement": "The methods agree on the sign. In r²SCAN, PBEsol and RPBE that flux has a lower activation energy along the interface. They span 0.34 eV, or 10% of the largest."}, "log10_rates": {"about": "The common logarithm of (kT/h) exp(−E/kT), per second, with that activation energy as E. The prefactor is assumed, and entropies and correlation are left out, so it may be off by a few powers of ten.", "at_100_C": {"easiest direction": {"r²SCAN": -41.8, "PBEsol": -46.1, "RPBE": -37.1, "spread": 9.0}, "perfect crystal": {"r²SCAN": -52.1, "PBEsol": -55.7, "RPBE": -47.3, "spread": 8.4}}, "at_400_C": {"easiest direction": {"r²SCAN": -17.2, "PBEsol": -19.6, "RPBE": -14.6, "spread": 5.0}, "perfect crystal": {"r²SCAN": -22.9, "PBEsol": -24.9, "RPBE": -20.2, "spread": 4.7}}}}, "structures": {"of": "Sc in place of Ru, with one Ru vacancy, at the interface, relaxed in r²SCAN", "cell_A": [[13.5215, 0.0, 0.0], [-6.7608, 11.71, 0.0], [0.0, 0.0, 24.551]], "interface_at_z_A": 12.28, "symbols": "Si Si Si N N N N Si Si Si N N N N Si Si Si N N N N Si Si Si N N N N Si Si Si N N N N Si Si Si N N N N Ru Ru Ru Ru Ru Ru Ru Ru Ru Ru Ru Ru Ru Ru Ru Ru Ru Ru Ru Ru Ru Ru Ru Ru Ru Si Si Si N N N N Si Si Si N N N N Si Si Si N N N N Si Si Si N N N N Si Si Si N N N N Si Si Si N N N N Si Si Si N N N N Si Si Si N N N N Si Si Si N N N N Si Si Si N N N N Si Si Si N N N N Si Si Si N N N N Si Si Si N N N N Si Si Si N N N N Si Si Si N N N N Si Si Si N N N N Si Si Si N N N N Si Si Si N N N N Ru Ru Ru Ru Ru Ru Ru Ru Ru Ru Ru Ru Ru Ru Ru Ru Ru Ru Ru Ru Ru Ru Ru Ru Ru Ru Ru Ru Ru Ru Ru Ru Ru Ru Ru Ru Ru Ru Ru Ru Ru Ru Ru Ru Ru Ru Ru Ru Ru Ru Ru Ru Ru Ru Ru Ru Ru Ru Ru Ru Ru Ru Ru Ru Ru Ru Ru Ru Ru Ru Ru Ru Ru Ru Ru Ru Ru Ru Ru Ru Ru Ru Ru Ru Ru Ru Ru Ru Ru Ru Ru Ru Ru Ru Ru Ru Ru Ru Ru Ru Ru Ru Ru Ru Ru Ru Ru Ru Ru Ru Ru Ru Ru Ru Ru Ru Ru Ru Ru Ru Ru Ru Ru Sc", "lowest_form_A": [[5.56, 6.4, 21.94], [5.19, 9.4, 21.88], [2.72, 7.6, 21.95], [4.49, 7.79, 22.01], [11.28, 1.07, 21.82], [6.95, 1.43, 21.82], [2.04, 9.21, 21.82], [-1.22, 10.32, 21.88], [5.22, 1.65, 21.95], [-4.0, 11.5, 21.94], [4.5, 0.03, 22.01], [4.53, 5.0, 21.82], [0.17, 5.33, 21.82], [2.06, 1.39, 21.82], [-1.19, 2.46, 21.95], [-1.56, 5.52, 21.94], [9.54, 3.7, 21.88], [-2.23, 3.9, 22.01], [-2.26, 8.89, 21.8], [6.95, 9.22, 21.8], [8.83, 5.32, 21.8], [7.97, 1.47, 23.22], [1.5, 10.07, 23.22], [10.8, 0.17, 23.22], [9.01, 0.0, 23.22], [2.04, 6.82, 23.37], [6.61, 6.43, 23.38], [4.72, 10.33, 23.2], [1.08, 5.34, 23.28], [1.6, 2.17, 23.28], [4.08, 4.2, 23.28], [2.25, 3.9, 23.21], [-4.5, 10.58, 23.38], [-0.18, 10.26, 23.2], [4.88, 2.63, 23.37], [7.9, 9.18, 23.23], [8.38, 6.16, 23.23], [-2.76, 8.08, 23.23], [-4.51, 7.81, 23.18], [8.97, 2.83, 23.2], [-0.17, 2.26, 23.37], [-2.11, 6.41, 23.38], [4.95, 10.17, 0.68], [10.39, 0.82, 0.84], [9.0, 3.11, 0.68], [7.59, 5.4, 0.71], [6.31, 7.77, 0.62], [-5.88, 10.24, 0.71], [-0.46, 0.89, 0.66], [-1.81, 3.14, 0.74], [-3.13, 5.49, 0.62], [-4.51, 7.81, 0.79], [-3.19, 10.16, 0.62], [2.24, 0.79, 0.64], [0.85, 3.18, 0.82], [-0.44, 5.47, 0.64], [-1.72, 7.78, 0.71], [-0.43, 10.15, 0.68], [4.94, 0.76, 0.74], [3.58, 3.05, 0.82], [2.33, 5.48, 0.82], [1.0, 7.76, 0.66], [2.27, 10.11, 0.84], [7.61, 0.78, 0.84], [6.22, 3.07, 0.66], [4.96, 5.45, 0.64], [3.63, 7.81, 0.74], [5.65, 6.35, 13.28], [5.35, 9.5, 13.32], [2.9, 7.54, 13.33], [4.66, 7.86, 13.36], [11.35, 1.17, 13.32], [6.86, 1.38, 13.31], [2.17, 9.09, 13.32], [-1.12, 10.17, 13.3], [5.14, 1.55, 13.32], [-4.03, 11.47, 13.28], [-2.23, 11.57, 13.36], [4.51, 5.0, 13.23], [0.35, 5.26, 13.23], [2.13, 1.44, 13.23], [-1.06, 2.48, 13.26], [-1.39, 5.52, 13.21], [9.55, 3.69, 13.28], [11.36, 3.91, 13.23], [-2.11, 8.76, 13.2], [7.05, 9.32, 13.24], [8.78, 5.24, 13.23], [7.97, 1.39, 14.61], [1.63, 10.05, 14.63], [10.8, 0.23, 14.62], [9.05, -0.02, 14.55], [2.34, 6.71, 14.76], [6.6, 6.34, 14.73], [4.78, 10.34, 14.71], [1.26, 5.34, 14.68], [1.61, 2.26, 14.68], [4.06, 4.1, 14.64], [2.3, 3.9, 14.49], [-4.48, 10.65, 14.74], [-0.13, 10.22, 14.7], [4.71, 2.48, 14.73], [8.05, 9.22, 14.64], [8.34, 6.17, 14.62], [-2.68, 7.92, 14.6], [-4.44, 7.77, 14.57], [9.03, 2.81, 14.68], [-0.12, 2.47, 14.74], [-1.93, 6.35, 14.68], [5.59, 6.37, 16.14], [5.27, 9.43, 16.12], [2.8, 7.62, 16.16], [4.55, 7.81, 16.12], [11.3, 1.04, 16.11], [7.02, 1.43, 16.1], [2.08, 9.22, 16.12], [-1.17, 10.25, 16.11], [5.27, 1.6, 16.14], [-3.96, 11.51, 16.15], [4.56, -0.02, 16.11], [4.55, 4.93, 16.1], [0.27, 5.33, 16.12], [2.08, 1.42, 16.13], [-1.18, 2.46, 16.13], [-1.49, 5.49, 16.12], [9.54, 3.7, 16.11], [11.3, 3.88, 16.09], [-2.2, 8.81, 16.06], [7.03, 9.23, 16.09], [8.82, 5.31, 16.09], [8.0, 1.42, 17.53], [1.57, 10.09, 17.54], [10.8, 0.18, 17.54], [9.04, -0.01, 17.53], [2.27, 6.76, 17.59], [6.57, 6.35, 17.58], [4.78, 10.28, 17.55], [1.25, 5.33, 17.56], [1.56, 2.28, 17.56], [4.04, 4.08, 17.54], [2.28, 3.9, 17.52], [-4.49, 10.66, 17.58], [-0.2, 10.25, 17.55], [4.77, 2.47, 17.58], [8.01, 9.22, 17.53], [8.33, 6.18, 17.52], [-2.72, 7.98, 17.51], [-4.48, 7.79, 17.51], [9.03, 2.86, 17.55], [-0.2, 2.45, 17.58], [-1.99, 6.36, 17.55], [5.57, 6.37, 19.02], [5.24, 9.42, 18.99], [2.77, 7.61, 19.04], [4.53, 7.8, 19.03], [11.3, 1.03, 18.98], [7.0, 1.45, 18.97], [2.03, 9.22, 18.99], [-1.2, 10.28, 18.98], [5.24, 1.61, 19.03], [-3.99, 11.52, 19.03], [4.52, -0.0, 19.03], [4.54, 4.93, 18.98], [0.24, 5.35, 18.99], [2.03, 1.42, 19.0], [-1.19, 2.47, 19.02], [-1.52, 5.51, 19.01], [9.53, 3.71, 18.99], [-2.23, 3.9, 19.02], [-2.22, 8.83, 18.95], [7.0, 9.25, 18.96], [8.8, 5.32, 18.97], [7.98, 1.44, 20.41], [1.54, 10.09, 20.41], [10.78, 0.18, 20.41], [9.02, -0.0, 20.44], [2.25, 6.76, 20.47], [6.55, 6.37, 20.47], [4.74, 10.27, 20.42], [1.22, 5.33, 20.43], [1.54, 2.28, 20.42], [4.02, 4.09, 20.42], [2.26, 3.9, 20.44], [-4.5, 10.66, 20.47], [-0.22, 10.28, 20.42], [4.75, 2.48, 20.46], [7.98, 9.23, 20.4], [8.31, 6.19, 20.4], [-2.74, 7.99, 20.39], [-4.5, 7.8, 20.42], [9.03, 2.86, 20.42], [-0.21, 2.46, 20.47], [-2.02, 6.38, 20.46], [3.63, 10.94, 2.86], [8.99, 1.58, 2.86], [7.64, 3.89, 2.76], [6.3, 6.27, 2.85], [4.98, 8.6, 2.74], [6.3, 10.95, 2.76], [11.73, 1.58, 2.78], [10.34, 3.92, 2.74], [9.01, 6.2, 2.76], [7.62, 8.62, 2.76], [-4.5, 10.92, 2.85], [0.91, 1.54, 2.78], [-0.5, 3.95, 2.81], [-1.83, 6.24, 2.84], [-3.12, 8.61, 2.76], [-1.81, 10.9, 2.74], [3.59, 1.51, 2.8], [2.25, 3.91, 2.83], [0.87, 6.25, 2.78], [-0.44, 8.59, 2.77], [0.89, 10.9, 2.86], [6.28, 1.57, 2.79], [4.96, 3.93, 2.78], [3.65, 6.26, 2.81], [2.25, 8.57, 2.79], [4.96, 10.14, 4.92], [10.35, 0.8, 4.93], [9.0, 3.15, 4.92], [7.65, 5.46, 4.9], [6.29, 7.82, 4.92], [7.64, 10.16, 4.91], [-0.47, 0.79, 4.94], [11.69, 3.13, 4.93], [10.34, 5.46, 4.92], [-4.52, 7.82, 4.9], [-3.16, 10.16, 4.92], [2.23, 0.79, 4.93], [0.87, 3.12, 4.92], [-0.47, 5.48, 4.93], [-1.82, 7.82, 4.9], [-0.49, 10.15, 4.92], [4.94, 0.78, 4.93], [3.6, 3.13, 4.93], [2.23, 5.48, 4.94], [0.89, 7.82, 4.93], [2.25, 10.14, 4.93], [7.63, 0.79, 4.92], [6.29, 3.13, 4.92], [4.95, 5.47, 4.93], [3.59, 7.82, 4.94], [3.58, 10.93, 7.08], [8.99, 1.57, 7.08], [7.65, 3.91, 7.06], [6.3, 6.25, 7.09], [4.92, 8.6, 7.07], [6.28, 10.93, 7.07], [11.71, 1.55, 7.07], [10.35, 3.9, 7.07], [9.0, 6.28, 7.04], [7.65, 8.59, 7.04], [-4.54, 10.95, 7.1], [0.88, 1.58, 7.09], [-0.46, 3.91, 7.09], [-1.82, 6.27, 7.09], [-3.2, 8.6, 7.04], [-1.82, 10.96, 7.07], [3.58, 1.6, 7.1], [2.22, 3.92, 7.09], [0.88, 6.26, 7.1], [-0.47, 8.61, 7.07], [0.88, 10.94, 7.08], [6.29, 1.6, 7.1], [4.93, 3.91, 7.09], [3.56, 6.25, 7.1], [2.21, 8.59, 7.09], [4.92, 10.15, 9.21], [10.33, 0.78, 9.2], [8.99, 3.12, 9.19], [7.71, 5.47, 9.15], [6.3, 7.83, 9.14], [7.6, 10.11, 9.15], [-0.47, 0.76, 9.25], [-1.76, 3.09, 9.16], [10.33, 5.5, 9.14], [-4.54, 7.82, 9.22], [-3.2, 10.15, 9.15], [2.22, 0.85, 9.18], [0.84, 3.13, 9.25], [-0.46, 5.45, 9.19], [-1.86, 7.9, 9.14], [-0.48, 10.19, 9.2], [4.94, 0.87, 9.21], [3.56, 3.19, 9.27], [2.17, 5.44, 9.28], [0.83, 7.84, 9.22], [2.21, 10.15, 9.21], [7.64, 0.81, 9.2], [6.3, 3.18, 9.24], [4.91, 5.46, 9.17], [3.51, 7.78, 9.22], [3.51, 10.95, 11.25], [9.01, 1.53, 11.26], [7.69, 4.01, 11.3], [6.36, 6.28, 11.1], [4.88, 8.47, 11.23], [6.34, 10.85, 11.31], [11.68, 1.4, 11.27], [10.57, 3.92, 11.16], [9.02, 6.2, 11.31], [7.59, 8.59, 11.31], [-4.57, 10.94, 11.12], [0.86, 1.51, 11.42], [-1.88, 6.33, 11.12], [-3.15, 8.64, 11.3], [-1.92, 11.06, 11.22], [3.54, 1.68, 11.35], [0.74, 6.28, 11.32], [-0.58, 8.62, 11.33], [0.9, 10.99, 11.26], [6.39, 1.67, 11.28], [4.96, 3.99, 11.34], [3.51, 6.17, 11.36], [2.09, 8.64, 11.29], [1.92, 3.96, 12.12]], "top_of_the_easiest_route_A": [[5.56, 6.4, 21.94], [5.19, 9.4, 21.88], [2.72, 7.6, 21.95], [4.49, 7.79, 22.01], [11.28, 1.07, 21.82], [6.95, 1.43, 21.82], [2.04, 9.21, 21.82], [-1.22, 10.32, 21.88], [5.22, 1.65, 21.95], [-4.0, 11.5, 21.94], [4.5, 0.03, 22.01], [4.53, 5.0, 21.82], [0.17, 5.33, 21.82], [2.06, 1.39, 21.82], [-1.19, 2.46, 21.95], [-1.56, 5.52, 21.94], [9.54, 3.7, 21.88], [-2.23, 3.9, 22.01], [-2.26, 8.89, 21.8], [6.95, 9.22, 21.8], [8.83, 5.32, 21.8], [7.97, 1.47, 23.22], [1.5, 10.07, 23.22], [10.8, 0.17, 23.22], [9.01, 0.0, 23.22], [2.04, 6.82, 23.37], [6.61, 6.43, 23.38], [4.72, 10.33, 23.2], [1.08, 5.34, 23.28], [1.6, 2.17, 23.28], [4.08, 4.2, 23.28], [2.25, 3.9, 23.21], [-4.5, 10.58, 23.38], [-0.18, 10.26, 23.2], [4.88, 2.63, 23.37], [7.9, 9.18, 23.23], [8.38, 6.16, 23.23], [-2.76, 8.08, 23.23], [-4.51, 7.81, 23.18], [8.97, 2.83, 23.2], [-0.17, 2.26, 23.37], [-2.11, 6.41, 23.38], [4.95, 10.17, 0.68], [10.39, 0.82, 0.84], [9.0, 3.11, 0.68], [7.59, 5.4, 0.71], [6.31, 7.77, 0.62], [-5.88, 10.24, 0.71], [-0.46, 0.89, 0.66], [-1.81, 3.14, 0.74], [-3.13, 5.49, 0.62], [-4.51, 7.81, 0.79], [-3.19, 10.16, 0.62], [2.24, 0.79, 0.64], [0.85, 3.18, 0.82], [-0.44, 5.47, 0.64], [-1.72, 7.78, 0.71], [-0.43, 10.15, 0.68], [4.94, 0.76, 0.74], [3.58, 3.05, 0.82], [2.33, 5.48, 0.82], [1.0, 7.76, 0.66], [2.27, 10.11, 0.84], [7.61, 0.78, 0.84], [6.22, 3.07, 0.66], [4.96, 5.45, 0.64], [3.63, 7.81, 0.74], [5.73, 6.52, 13.26], [5.36, 9.63, 13.28], [2.96, 7.63, 13.34], [4.72, 7.98, 13.33], [11.41, 1.27, 13.35], [6.94, 1.83, 13.26], [2.28, 9.21, 13.3], [-1.04, 10.22, 13.28], [5.17, 1.65, 13.26], [-3.95, 11.5, 13.28], [-2.14, 11.64, 13.36], [4.54, 5.23, 13.21], [0.3, 5.49, 13.26], [2.17, 1.44, 13.21], [-1.0, 2.56, 13.31], [-1.41, 5.69, 13.28], [9.74, 3.8, 13.48], [11.44, 4.02, 13.35], [-2.05, 8.82, 13.21], [7.06, 9.38, 13.23], [8.8, 5.25, 13.33], [8.01, 1.5, 14.6], [1.68, 10.13, 14.61], [10.83, 0.32, 14.63], [9.07, 0.08, 14.52], [2.37, 6.79, 14.74], [6.66, 6.45, 14.72], [4.8, 10.42, 14.71], [1.31, 5.4, 14.64], [1.69, 2.36, 14.63], [4.08, 4.21, 14.58], [2.34, 3.98, 14.51], [-4.43, 10.7, 14.74], [-0.08, 10.29, 14.7], [4.72, 2.56, 14.68], [8.07, 9.29, 14.63], [8.39, 6.25, 14.67], [-2.66, 8.03, 14.62], [-4.42, 7.86, 14.57], [9.12, 2.87, 14.76], [-0.06, 2.55, 14.75], [-1.97, 6.44, 14.74], [5.61, 6.44, 16.12], [5.3, 9.49, 16.11], [2.82, 7.68, 16.16], [4.58, 7.87, 16.11], [11.33, 1.1, 16.12], [7.04, 1.51, 16.07], [2.11, 9.3, 16.11], [-1.14, 10.33, 16.11], [5.28, 1.69, 16.11], [-3.93, 11.58, 16.14], [4.59, 0.06, 16.1], [4.59, 4.99, 16.08], [0.31, 5.4, 16.1], [2.12, 1.48, 16.11], [-1.13, 2.52, 16.14], [-1.45, 5.56, 16.14], [9.59, 3.76, 16.18], [11.35, 3.95, 16.13], [-2.18, 8.89, 16.09], [7.05, 9.3, 16.08], [8.85, 5.37, 16.13], [8.01, 1.47, 17.53], [1.59, 10.14, 17.54], [10.82, 0.23, 17.54], [9.06, 0.04, 17.52], [2.3, 6.81, 17.58], [6.58, 6.4, 17.58], [4.79, 10.33, 17.55], [1.27, 5.38, 17.54], [1.6, 2.33, 17.55], [4.07, 4.14, 17.52], [2.31, 3.95, 17.52], [-4.47, 10.72, 17.57], [-0.17, 10.31, 17.56], [4.79, 2.53, 17.56], [8.02, 9.28, 17.52], [8.35, 6.24, 17.56], [-2.7, 8.03, 17.52], [-4.46, 7.85, 17.52], [9.04, 2.9, 17.58], [-0.16, 2.49, 17.59], [-1.96, 6.42, 17.57], [5.58, 6.41, 19.02], [5.25, 9.45, 18.98], [2.78, 7.65, 19.04], [4.54, 7.83, 19.03], [11.32, 1.06, 18.99], [7.01, 1.48, 18.96], [2.04, 9.26, 18.98], [-1.18, 10.31, 18.99], [5.25, 1.65, 19.01], [-3.98, 11.55, 19.02], [4.54, 0.03, 19.02], [4.56, 4.96, 18.98], [0.26, 5.38, 18.98], [2.05, 1.45, 18.99], [-1.17, 2.5, 19.03], [-1.5, 5.55, 19.02], [9.54, 3.74, 19.02], [-2.22, 3.93, 19.03], [-2.21, 8.87, 18.97], [7.02, 9.28, 18.96], [8.81, 5.35, 18.98], [7.98, 1.45, 20.41], [1.54, 10.11, 20.41], [10.79, 0.19, 20.4], [9.03, 0.01, 20.43], [2.25, 6.78, 20.47], [6.55, 6.39, 20.47], [4.75, 10.29, 20.42], [1.22, 5.34, 20.42], [1.56, 2.3, 20.42], [4.03, 4.11, 20.41], [2.27, 3.92, 20.44], [-4.5, 10.68, 20.46], [-0.22, 10.3, 20.42], [4.75, 2.5, 20.46], [7.99, 9.25, 20.4], [8.31, 6.21, 20.41], [-2.74, 8.01, 20.39], [-4.49, 7.82, 20.42], [9.03, 2.88, 20.42], [-0.2, 2.48, 20.48], [-2.01, 6.4, 20.46], [3.62, 10.93, 2.86], [8.98, 1.57, 2.86], [7.64, 3.88, 2.77], [6.3, 6.26, 2.85], [4.98, 8.59, 2.73], [6.29, 10.94, 2.77], [11.72, 1.57, 2.79], [10.33, 3.91, 2.74], [8.99, 6.19, 2.76], [7.62, 8.6, 2.76], [-4.5, 10.9, 2.84], [0.9, 1.53, 2.78], [-0.51, 3.93, 2.81], [-1.85, 6.22, 2.85], [-3.13, 8.6, 2.76], [-1.82, 10.89, 2.74], [3.58, 1.5, 2.8], [2.24, 3.9, 2.82], [0.86, 6.23, 2.78], [-0.44, 8.58, 2.76], [0.88, 10.89, 2.86], [6.28, 1.56, 2.79], [4.96, 3.92, 2.79], [3.65, 6.25, 2.81], [2.25, 8.56, 2.78], [4.95, 10.11, 4.93], [10.34, 0.77, 4.93], [8.98, 3.12, 4.93], [7.64, 5.43, 4.93], [6.28, 7.8, 4.92], [7.63, 10.12, 4.91], [-0.48, 0.76, 4.92], [11.68, 3.1, 4.94], [10.32, 5.43, 4.93], [-4.54, 7.78, 4.93], [-3.17, 10.12, 4.92], [2.22, 0.75, 4.91], [0.86, 3.09, 4.92], [-0.49, 5.45, 4.91], [-1.83, 7.79, 4.91], [-0.5, 10.12, 4.92], [4.93, 0.75, 4.94], [3.59, 3.09, 4.92], [2.22, 5.45, 4.92], [0.88, 7.78, 4.92], [2.24, 10.12, 4.93], [7.62, 0.76, 4.94], [6.29, 3.1, 4.94], [4.93, 5.45, 4.93], [3.59, 7.8, 4.94], [3.57, 10.88, 7.09], [8.99, 1.52, 7.09], [7.63, 3.88, 7.11], [6.28, 6.21, 7.08], [4.92, 8.55, 7.09], [6.26, 10.89, 7.08], [11.69, 1.5, 7.09], [10.32, 3.85, 7.09], [8.96, 6.22, 7.05], [7.63, 8.53, 7.06], [-4.56, 10.89, 7.08], [0.85, 1.53, 7.09], [-0.48, 3.86, 7.08], [-1.87, 6.21, 7.09], [-3.22, 8.54, 7.06], [-1.84, 10.9, 7.07], [3.56, 1.55, 7.08], [2.21, 3.88, 7.05], [0.86, 6.21, 7.08], [-0.5, 8.56, 7.06], [0.86, 10.89, 7.07], [6.27, 1.54, 7.08], [4.9, 3.87, 7.09], [3.52, 6.23, 7.06], [2.2, 8.54, 7.09], [4.91, 10.09, 9.22], [10.34, 0.69, 9.22], [8.94, 3.05, 9.22], [7.56, 5.4, 9.28], [6.3, 7.71, 9.19], [7.58, 10.06, 9.16], [-0.48, 0.7, 9.26], [-1.8, 3.03, 9.19], [10.25, 5.4, 9.16], [-4.58, 7.75, 9.25], [-3.21, 10.09, 9.16], [2.19, 0.75, 9.17], [0.85, 3.05, 9.24], [-0.51, 5.43, 9.16], [-1.88, 7.81, 9.16], [-0.49, 10.11, 9.2], [4.88, 0.8, 9.18], [3.6, 3.11, 9.23], [2.15, 5.44, 9.24], [0.8, 7.76, 9.23], [2.18, 10.09, 9.2], [7.64, 0.72, 9.17], [6.26, 3.19, 9.23], [4.9, 5.44, 9.09], [3.49, 7.72, 9.22], [3.49, 10.8, 11.28], [8.99, 1.39, 11.24], [4.9, 8.36, 11.2], [6.34, 10.82, 11.35], [11.65, 1.38, 11.3], [10.42, 3.81, 11.24], [8.98, 6.13, 11.34], [7.61, 8.56, 11.32], [-4.55, 10.85, 11.15], [0.92, 1.5, 11.4], [-0.45, 3.8, 11.25], [-1.96, 6.24, 11.12], [-3.16, 8.59, 11.31], [-1.91, 11.0, 11.2], [3.53, 1.66, 11.36], [2.22, 3.86, 11.24], [0.75, 6.17, 11.33], [-0.61, 8.52, 11.32], [0.84, 10.9, 11.26], [6.35, 1.55, 11.16], [5.7, 5.08, 11.41], [3.36, 6.14, 11.45], [2.08, 8.57, 11.27], [7.54, 3.77, 12.08]]}, "run_times": ["search for forms and paths on the learned potential PET-MAD, 22 runs (95 to 319 atoms): 1 to 6,033 s each on 8 vCPUs (AMD EPYC, AMD EPYC 9755, Intel Xeon).", "search for forms and paths on the learned potential PET-MAD, 3 runs (317 to 319 atoms): 83 to 17,657 s each on 16 vCPUs (AMD EPYC 9755, Intel Xeon Platinum 8259CL).", "force constants on the learned potential PET-MAD, from which DFT's optimiser starts, 21 runs (317 to 319 atoms): 125 to 1,587 s each on 8 vCPUs (AMD EPYC 9755).", "r²SCAN relaxations of forms, paths and saddles in the DFT code, 22 runs (317 to 319 atoms): 23 to 270 s each on one H100.", "r²SCAN single point, with a search for lower electronic states, in the DFT code, 13 runs (317 to 319 atoms): 104 to 137 s each on one H100.", "PBEsol stresses of the perfect crystal, for its lattice, in the DFT code (2 atoms): 13 s on 16 vCPUs (AMD EPYC).", "PBEsol single point, with a search for lower electronic states, in the DFT code, 6 runs (317 to 319 atoms): 53 to 64 s each on one H100.", "RPBE stresses of the perfect crystal, for its lattice, in the DFT code (2 atoms): 13 s on 16 vCPUs (AMD EPYC).", "RPBE single point, with a search for lower electronic states, in the DFT code, 6 runs (317 to 319 atoms): 58 to 68 s each on one H100.", "r²SCAN single point, with a search for lower electronic states, in the DFT code (318 atoms): 100 s on one H200.", "PBEsol single point, with a search for lower electronic states, in the DFT code (318 atoms): 60 s on one H200.", "RPBE single point, with a search for lower electronic states, in the DFT code (318 atoms): 60 s on one H200.", "r²SCAN relaxations of forms, paths and saddles in the DFT code, 8 runs (95 to 96 atoms): 236 to 872 s each on 8 vCPUs (AMD EPYC 9755).", "r²SCAN single point, with a search for lower electronic states, in the DFT code, 8 runs (95 to 96 atoms): 584 to 1,748 s each on 8 vCPUs (AMD EPYC, AMD EPYC 9755).", "PBEsol single point, with a search for lower electronic states, in the DFT code, 4 runs (95 to 96 atoms): 355 to 798 s each on 8 vCPUs (AMD EPYC, AMD EPYC 9755).", "RPBE single point, with a search for lower electronic states, in the DFT code, 4 runs (95 to 96 atoms): 338 to 970 s each on 8 vCPUs (AMD EPYC, AMD EPYC 9755)."]}